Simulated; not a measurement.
{"material": "amorphous SiO₂/largely crystalline HfO₂ with an oxide layer of 75% Zr and 25% Pb", "family": "dipole layers between amorphous silica and largely crystalline hafnia", "design": {"dopant": "Zr", "codopant": "Pb", "share": 25}, "added_cations_1e14_per_cm2": {"Pb": 1.81, "Zr": 5.44}, "method": "Learned potentials made this structure. NEP89 quenched the two films, and PET-MAD relaxed them, and then, with every mass set to 25 u, melted the middle of the stack at 5000 K, held it at 3200 K for 4.5 ps, cooled it to 1400 K in 9 ps and then to 100 K, and relaxed it. r²SCAN at 500 eV (PAW, Γ point, dipole correction) then relaxed it for up to 12 steps, towards 0.12 eV/Å. Atoms tagged 0 stayed where the potentials put them, and those tagged 2 moved as one body. The undoped stacks' and crystalline oxides' values were calculated beforehand in the DFT code, with the same PAW files. A threshold shift is the vacuum step of a blank, which is the same stack with a layer of HfO₂, less this stack's.", "check_against_measurements": "This method missed its check: for six elements, differences between mean shifts were 0.32 V off, where 0.25 was allowed and predicting no change gives 0.44. That supports a large change's direction, and not its size. The other quantities are unchecked. No measured shift was compared for Pb. No measured shift was compared for Zr.", "limits": "There is no silicon channel, gate metal or fixed charge, and the layer was put at the interface by hand. The potentials have no explicit long-range electrostatics. PET-MAD's energies favour large dipoles more than r²SCAN's do, so it probably exaggerates differences between layers. The slab's free faces can set its gap. The melt's height is fixed by an assumed volume for each oxide, which the added thickness mostly repeats.", "note": "This is one small glass. Its step scatters from glass to glass by 0.6 to 1.2 V, depending on the layer, so only the mean of many is a prediction. A state's shares are as the DFT code divides it among the atoms, and another division would give other shares.", "zero_of_the_shifts": "The blank only adds HfO₂ to HfO₂, which should shift nothing, yet its vacuum step lies 0.26 ± 0.05 V from that of the stack with no layer, for an unknown cause. So the zero of these shifts is unsure by about that much, and those from the blank were mostly more negative than the measured ones. This layer's mean shift is negative from the blank and positive from the stack with no layer, so the calculation doesn't show which way it moves a threshold.", "threshold_shift_of_all_cells_V": {"mean": -0.246, "standard_error": 0.059, "cells": 128, "mean_from_the_stack_with_no_layer": 0.019}, "r2SCAN": {"vacuum_step_hafnia_less_silica_eV": -1.27, "slab_gap_eV": 4.264, "highest_filled_state_shares": {"O": 0.95, "Si": 0.0, "Hf": 0.03, "Zr": 0.02, "Pb": 0.0}, "lowest_empty_state_shares": {"O": 0.44, "Si": 0.0, "Hf": 0.51, "Zr": 0.03, "Pb": 0.02}, "threshold_shift_V": -0.507, "largest_force_left_eV_per_angstrom": 0.098, "dopants": {"Pb": {"effective_coordination_number": 3.11, "oxygen_bond_angstrom": 2.366, "share_of_its_oxygens_on_Si": 0.75, "share_of_its_oxygens_on_Hf": 0.5}, "Zr": {"effective_coordination_number": 5.16, "oxygen_bond_angstrom": 2.082, "share_of_its_oxygens_on_Si": 0.32, "share_of_its_oxygens_on_Hf": 0.64}}, "Si_O_Si_bridges": 41, "oxygens_on_one_Si": 14, "O_O_bonds": 0}, "structure_from_the_learned_potentials": {"cell_angstrom": [10.5, 10.5, 30.0], "elements": "O O Si O Si Si Si O O O O Si O O O O O O O Si O Si O Si O Si Si O O Si O Si O O O O O Si O O Si O Si Si O O Si O O O O Si Si O O O Si O Si O O O O O O O O Si O Si Si O O O O O Hf O O Hf Hf Hf O O Hf O O O O O Hf O O Hf Hf Hf Hf O O O O O Hf O Hf O O O Hf O O O O O O O Hf Hf Hf Hf Hf O Hf Hf O O O O O O Hf O O Hf O O O Hf O O Hf O O O Zr O O O O O O O O Zr O O Zr Pb Pb Zr O Zr O Zr O O", "tags": "1010111001001001011010101001001001000011101110100000010011100111011000101121211111112112222112121211112112212112222211111121211111112111122111111111111111111111111111", "positions_angstrom": [[3.517, 1.04, 10.115], [4.858, 1.587, 7.85], [4.922, 6.806, 9.755], [4.294, 5.002, 6.928], [9.126, 7.99, 11.798], [2.156, 1.716, 13.129], [9.609, 5.765, 13.842], [9.667, 4.363, 6.333], [8.791, 8.791, 8.476], [0.094, 6.754, 14.725], [9.619, 6.216, 7.996], [8.195, 3.984, 6.953], [2.267, 7.311, 12.514], [8.882, 0.385, 5.381], [7.023, 5.058, 6.597], [8.091, 2.437, 11.232], [2.601, 3.229, 6.117], [5.146, 6.093, 17.366], [7.159, 4.532, 10.84], [2.325, 1.642, 6.218], [10.286, 8.92, 12.462], [7.65, 1.052, 6.227], [8.937, 6.623, 12.664], [9.894, 7.629, 8.732], [5.661, 7.912, 10.638], [5.708, 5.776, 7.185], [1.197, 8.036, 6.457], [1.696, 4.998, 11.369], [0.794, 8.129, 8.054], [0.125, 5.529, 6.902], [10.311, 4.436, 13.154], [8.999, 10.402, 8.482], [2.305, 1.253, 7.821], [3.991, 5.958, 10.761], [0.942, 1.291, 5.475], [7.701, 0.554, 7.779], [5.988, 5.991, 8.773], [3.509, 1.893, 8.727], [5.52, 2.326, 10.86], [5.396, 10.251, 11.734], [2.894, 5.922, 11.964], [0.524, 9.231, 5.604], [6.065, 8.732, 11.982], [4.596, 1.099, 11.359], [1.607, 0.197, 13.245], [8.339, 3.732, 8.55], [7.918, 8.328, 16.884], [3.242, 3.494, 8.737], [4.696, 9.592, 7.293], [5.389, 7.23, 6.523], [7.774, 2.646, 6.174], [4.857, 0.524, 6.592], [4.173, 8.086, 7.201], [9.995, 4.04, 10.534], [3.883, 7.493, 8.695], [3.593, 0.827, 5.608], [8.456, 3.7, 10.177], [9.322, 7.727, 17.544], [0.55, 3.969, 11.764], [1.544, 5.079, 7.562], [6.196, 0.616, 5.694], [7.709, 8.776, 11.828], [1.137, 2.435, 11.993], [9.817, 7.518, 10.36], [0.556, 6.672, 5.836], [9.344, 0.356, 9.973], [5.573, 8.087, 13.372], [10.387, 0.167, 5.961], [2.803, 8.039, 6.34], [2.924, 4.26, 7.332], [6.657, 3.166, 11.65], [10.269, 0.291, 7.572], [5.132, 2.883, 21.324], [8.568, 1.24, 21.867], [6.198, 4.628, 22.795], [3.156, 6.496, 15.864], [1.923, 6.374, 23.772], [5.123, 6.304, 21.513], [3.849, 3.665, 16.214], [1.319, 6.42, 20.211], [6.981, 5.184, 16.442], [6.733, 2.359, 18.086], [8.336, 9.684, 16.136], [8.618, 8.03, 21.774], [9.608, 1.126, 23.55], [7.515, 2.673, 20.058], [9.837, 6.267, 19.8], [6.197, 1.128, 22.802], [8.394, 2.875, 23.896], [3.253, 8.126, 23.733], [7.086, 6.38, 22.177], [0.847, 9.369, 15.77], [10.002, 3.104, 19.453], [1.924, 9.872, 23.775], [4.226, 8.178, 21.919], [7.087, 2.877, 22.177], [1.535, 2.825, 20.063], [8.392, 6.37, 23.892], [8.423, 1.372, 17.901], [8.934, 5.054, 17.507], [6.719, 4.455, 18.486], [1.371, 0.7, 17.745], [9.61, 4.626, 23.537], [5.604, 5.36, 14.926], [1.912, 2.445, 16.432], [3.249, 1.124, 23.723], [0.172, 2.868, 22.833], [4.613, 7.894, 19.771], [7.087, 9.878, 22.18], [8.549, 4.581, 21.735], [2.669, 6.607, 21.832], [8.392, 9.872, 23.903], [0.171, 6.373, 22.836], [0.171, 9.872, 22.845], [6.196, 8.128, 22.804], [0.884, 4.621, 24.61], [4.156, 4.548, 21.89], [4.109, 1.133, 21.817], [5.464, 6.144, 19.332], [8.654, 4.613, 19.572], [4.471, 3.81, 14.283], [1.227, 4.522, 16.327], [9.609, 8.126, 23.545], [9.077, 8.266, 19.698], [3.251, 4.628, 23.722], [0.651, 8.382, 20.298], [3.081, 9.411, 18.511], [2.7, 9.749, 21.826], [0.497, 1.104, 20.598], [10.457, 1.848, 15.847], [3.131, 5.158, 17.356], [5.187, 9.932, 21.186], [0.883, 1.126, 24.619], [9.098, 1.187, 19.88], [7.872, 9.938, 20.306], [3.586, 5.074, 13.154], [1.225, 4.603, 20.826], [1.922, 2.873, 23.77], [0.882, 8.12, 24.617], [7.34, 6.372, 20.143], [1.62, 10.154, 19.715], [6.893, 3.135, 16.187], [2.99, 1.182, 20.108], [2.718, 2.89, 21.916], [2.818, 9.784, 16.486], [3.841, 5.037, 19.627], [8.618, 5.044, 14.928], [3.203, 8.79, 14.686], [9.969, 9.995, 18.852], [6.201, 3.248, 13.194], [4.853, 8.952, 16.688], [3.3, 1.039, 15.995], [1.57, 6.36, 18.196], [5.208, 9.492, 18.619], [2.242, 3.313, 18.27], [7.077, 8.503, 18.298], [10.02, 0.149, 16.817], [8.566, 2.688, 14.582], [0.781, 10.366, 10.777], [0.052, 6.009, 16.778], [3.734, 1.682, 12.623], [1.391, 8.602, 13.855], [7.126, 7.249, 15.975], [4.824, 7.423, 15.228], [2.32, 2.774, 14.328], [5.472, 0.946, 18.44]]}, "structure_after_r2SCAN": {"cell_angstrom": [10.5, 10.5, 30.0], "elements": "O O Si O Si Si Si O O O O Si O O O O O O O Si O Si O Si O Si Si O O Si O Si O O O O O Si O O Si O Si Si O O Si O O O O Si Si O O O Si O Si O O O O O O O O Si O Si Si O O O O O Hf O O Hf Hf Hf O O Hf O O O O O Hf O O Hf Hf Hf Hf O O O O O Hf O Hf O O O Hf O O O O O O O Hf Hf Hf Hf Hf O Hf Hf O O O O O O Hf O O Hf O O O Hf O O Hf O O O Zr O O O O O O O O Zr O O Zr Pb Pb Zr O Zr O Zr O O", "tags": "1010111001001001011010101001001001000011101110100000010011100111011000101121211111112112222112121211112112212112222211111121211111112111122111111111111111111111111111", "positions_angstrom": [[3.617, 1.086, 10.123], [4.858, 1.587, 7.85], [5.03, 6.921, 9.715], [4.294, 5.002, 6.928], [9.286, 8.123, 11.753], [2.36, 1.881, 12.976], [9.878, 5.886, 13.695], [9.667, 4.363, 6.333], [8.791, 8.791, 8.476], [0.379, 6.868, 14.563], [9.619, 6.216, 7.996], [8.195, 3.984, 6.953], [2.419, 7.432, 12.357], [8.882, 0.385, 5.381], [7.023, 5.058, 6.597], [8.28, 2.507, 11.152], [2.601, 3.229, 6.117], [5.536, 6.33, 17.099], [7.372, 4.634, 10.833], [2.325, 1.642, 6.218], [10.462, 9.059, 12.374], [7.65, 1.052, 6.227], [9.082, 6.784, 12.639], [9.894, 7.629, 8.732], [5.823, 8.117, 10.422], [5.708, 5.776, 7.185], [1.197, 8.036, 6.457], [1.932, 5.126, 11.143], [0.794, 8.129, 8.054], [0.125, 5.529, 6.902], [10.6, 4.612, 12.952], [8.999, 10.402, 8.482], [2.305, 1.253, 7.821], [4.272, 6.078, 10.828], [0.942, 1.291, 5.475], [7.701, 0.554, 7.779], [5.988, 5.991, 8.773], [3.509, 1.893, 8.727], [5.702, 2.432, 10.73], [5.595, 10.39, 11.642], [3.062, 6.028, 11.89], [0.524, 9.231, 5.604], [6.252, 8.866, 11.8], [4.78, 1.222, 11.279], [1.829, 0.352, 13.065], [8.339, 3.732, 8.55], [8.324, 8.528, 16.616], [3.242, 3.494, 8.737], [4.696, 9.592, 7.293], [5.389, 7.23, 6.523], [7.774, 2.646, 6.174], [4.857, 0.524, 6.592], [4.173, 8.086, 7.201], [10.184, 4.128, 10.378], [3.883, 7.493, 8.695], [3.593, 0.827, 5.608], [8.63, 3.786, 10.134], [9.749, 8.009, 17.308], [0.793, 4.101, 11.567], [1.544, 5.079, 7.562], [6.196, 0.616, 5.694], [7.886, 8.92, 11.699], [1.375, 2.576, 11.801], [9.935, 7.557, 10.344], [0.556, 6.672, 5.836], [9.392, 0.354, 9.959], [5.777, 8.158, 13.153], [10.387, 0.167, 5.961], [2.803, 8.039, 6.34], [2.924, 4.26, 7.332], [6.844, 3.236, 11.555], [10.269, 0.291, 7.572], [5.693, 3.152, 21.036], [9.113, 1.509, 21.584], [6.76, 4.903, 22.508], [3.441, 6.702, 15.7], [2.485, 6.65, 23.485], [5.695, 6.582, 21.226], [4.184, 3.842, 16.025], [1.822, 6.689, 20.025], [7.375, 5.366, 16.147], [7.192, 2.592, 17.869], [8.717, 9.9, 15.868], [9.164, 8.287, 21.5], [10.17, 1.401, 23.263], [8.041, 2.952, 19.787], [10.363, 6.514, 19.505], [6.758, 1.403, 22.515], [8.956, 3.151, 23.609], [3.814, 8.401, 23.446], [7.648, 6.656, 21.89], [1.217, 9.484, 15.611], [10.52, 3.38, 19.194], [2.485, 10.147, 23.488], [4.792, 8.45, 21.638], [7.648, 3.152, 21.89], [2.033, 3.094, 19.866], [8.954, 6.645, 23.605], [8.872, 1.597, 17.654], [9.392, 5.342, 17.231], [7.18, 4.724, 18.222], [1.81, 0.946, 17.468], [10.172, 4.901, 23.25], [5.907, 5.511, 14.698], [2.263, 2.658, 16.238], [3.81, 1.399, 23.436], [0.733, 3.143, 22.546], [5.067, 8.153, 19.5], [7.648, 10.153, 21.893], [9.102, 4.864, 21.447], [3.242, 6.869, 21.569], [8.953, 10.147, 23.616], [0.732, 6.649, 22.549], [0.732, 10.147, 22.558], [6.757, 8.403, 22.517], [1.445, 4.896, 24.323], [4.723, 4.824, 21.611], [4.664, 1.411, 21.525], [5.986, 6.429, 19.044], [9.158, 4.885, 19.262], [4.734, 3.954, 14.121], [1.588, 4.715, 16.206], [10.17, 8.401, 23.258], [9.603, 8.518, 19.433], [3.812, 4.903, 23.435], [1.146, 8.647, 20.079], [3.525, 9.679, 18.231], [3.24, 10.009, 21.536], [1.002, 1.365, 20.353], [10.806, 2.009, 15.616], [3.581, 5.358, 17.212], [5.735, 10.201, 20.906], [1.445, 1.401, 24.332], [9.622, 1.46, 19.604], [8.405, 10.189, 20.024], [3.684, 5.196, 13.117], [1.748, 4.876, 20.632], [2.484, 3.148, 23.483], [1.444, 8.396, 24.33], [7.875, 6.658, 19.845], [2.128, 10.417, 19.485], [7.264, 3.303, 15.979], [3.496, 1.447, 19.848], [3.29, 3.166, 21.646], [3.223, 10.025, 16.2], [4.39, 5.284, 19.396], [8.865, 5.076, 14.669], [3.504, 8.961, 14.434], [10.482, 10.248, 18.613], [6.418, 3.278, 13.097], [5.23, 9.171, 16.387], [3.667, 1.269, 15.652], [2.1, 6.616, 18.034], [5.628, 9.728, 18.312], [2.721, 3.555, 18.083], [7.451, 8.719, 18.003], [10.409, 0.323, 16.584], [8.869, 2.743, 14.349], [0.897, 10.421, 10.62], [0.564, 6.294, 16.624], [3.962, 1.856, 12.542], [1.66, 8.768, 13.69], [7.579, 7.412, 15.714], [5.111, 7.564, 15.023], [2.474, 2.962, 14.154], [5.94, 1.178, 18.203]]}, "run_times": ["melt and quench of 2 cells with the learned potential PET-MAD, 64 runs (166 atoms): 2,293 to 5,320 s each on 4 vCPUs (AMD EPYC, Intel Xeon).", "r²SCAN relaxation, 128 runs (166 atoms): 128 to 1,080 s each on 16 vCPUs (AMD EPYC, Intel Xeon).", "HSE06 single point, 4 runs (166 atoms): 468 to 737 s each on 16 vCPUs (AMD EPYC, Intel Xeon)."]}